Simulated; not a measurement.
{"formula": "C6H2Cl4", "space_group": "P2_1/c", "property": "refractive index and optical absorption", "method": {"name": "r²SCAN+rVV10 by independent particles, moved to HSE06's gap, without excitons, local fields, phonons or spin–orbit coupling", "program": "dft", "known_error": "In our tests on three crystals of molecules or rare-gas atoms the refractive index was 6 to 9% too high, partly because their relaxed cells are denser than the measured ones."}, "notes": ["Local fields, which are strong in a molecule or a molecular ion, would lower the index most along its bonds, and can halve the birefringence.", "The onsets rest on HSE06's gap, which is too narrow in such crystals, and leave out excitons, which lower a real edge and so take back much of that error, or reverse it. In our two tests, that gap lay 0.3 and 0.4 eV above the measured edge of absorption.", "The remaining notes are on the crystal's structure and ground state.", "In a crystal of molecules, the gap in r²SCAN+rVV10 was typically 35 to 45% narrower than by G₀W₀ in our tests."], "structure": {"cell": {"a": 3.723, "b": 10.341, "c": 9.65, "beta": 102.61}, "sites": [["C", "4e", 0.0088, 0.1285, 0.0432], ["C", "4e", 0.1897, 0.5938, 0.5908], ["C", "4e", 0.1986, 0.0343, 0.1344], ["H", "4e", 0.3375, 0.6667, 0.6613], ["Cl", "4e", 0.0179, 0.2117, 0.5936], ["Cl", "4e", 0.4457, 0.0742, 0.3012]], "relaxed_in": "r²SCAN+rVV10", "starting_structure": "a measured one, of the deuterated compound, from the Crystallography Open Database"}, "values": {"refractive_index_at_long_wavelengths": 1.86, "electronic_permittivity": 3.45, "refractive_index_at_589_nm": 1.91, "refractive_index_at_589_nm_by_polarisation": {"at 21° from a": 1.59, "along b": 2.04, "at 34° from c": 2.06}, "birefringence_at_long_wavelengths": 0.417, "birefringence_at_589_nm": 0.468, "abbe_number": 22, "onset_of_direct_absorption_at_1_per_μm_eV": 4.7, "onset_above_band_gap_eV": 0.22, "onset_of_direct_absorption_at_10_per_μm_eV": 4.73, "direct_absorption_at_589_nm_per_μm": 0, "efficiency_of_an_ideal_solar_cell_0.5_μm_thick_by_direct_absorption_percent": 0.0}, "ground_state": {"method": "r²SCAN+rVV10", "program": "dft", "energy_above_hull_meV_per_atom": 159, "magnetic_order": "none"}, "notes_on_the_results": {"notes": ["Every transition is moved up by 0.79 eV, which makes the least direct gap 4.70 eV, as in HSE06. The band gap in HSE06 is 4.49 eV, and without phonons nothing is absorbed between the two.", "The transition across r²SCAN+rVV10's least direct gap, at Γ, is weak: its Kane energy 2|p|²/m is 0.18 eV, as a mean over polarisations. The first transition at that point whose mean Kane energy is 1 eV or more lies 0.07 eV higher. But absorption is strong just above that gap, so the transition across the least direct gap doesn't describe the edge.", "The polarisations' onsets lie close together: their spread, from where one reaches 1 per μm to where all do, is 0.03 eV.", "Up to 12 eV, the mean ε₂, smoothed by 0.1 eV, has peaks of 6.2 at 5.1 eV, 6.3 at 5.7 eV, 2.4 at 8.2 eV and 8.2 at 11.4 eV.", "The remaining notes are on the crystal's structure and ground state.", "Its volume ends 6% smaller than in the measured structure from which it began. The calculation leaves out thermal and zero-point expansion."]}, "run_times": {"this_property": ["HSE06 single point with band energies (24 atoms, 20 k-points, bands at 7 k-points): 17 s on 16 vCPUs (AMD EPYC).", "r²SCAN+rVV10 single point with independent-particle optics (24 atoms, 48 k-points, 130 bands, k·p interpolation between the k-points): 22 s on 16 vCPUs (AMD EPYC).", "r²SCAN+rVV10 single point with independent-particle optics (24 atoms, 48 k-points, 1 k-point for the optics, 43 empty bands): 10 s on 16 vCPUs (AMD EPYC).", "Together these used 13 vCPU-minutes."]}}